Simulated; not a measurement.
{"formula": "HfZrTi", "space_group": "P6_3/mmc", "property": "Bader charges", "method": {"name": "r²SCAN, with Bader's analysis of the density", "program": "our DFT code", "known_error": "In our tests on over 100 crystals, our DFT code's and VASP's mean charges of an element differed by 0.01 e in the median, and by about 0.3 e at most, in perchlorates, where our DFT code's match a calculation with all the electrons."}, "notes": ["A Bader charge is not an oxidation state: in a salt it's usually smaller, and in an alloy it also counts how the atoms share the space.", "Our own script averages the atoms' charges, and gives any maximum of the density on a bond between two like atoms of a non-metal or metalloid to those atoms.", "Electrons between the atoms, as in an electride, count as an atom's unless the density has a maximum there.", "The values leave out spin–orbit coupling."], "caution": "The crystal's structure or ground state is in some doubt; see the notes after the results.", "structure": {"cell": {"a": 4.867, "c": 6.096}, "sites": [["Hf", "2a", 0, 0, 0], ["Zr", "2c", "1/3", "2/3", 0.25], ["Ti", "2d", "1/3", "2/3", 0.75]], "relaxed_in": "r²SCAN", "starting_structure": "a calculated one from the Open Quantum Materials Database"}, "values": {"mean_charges_e": {"Hf": 0.26, "Zr": -0.17, "Ti": -0.09}, "mean_basin_volumes_Å3": {"Hf": 21.2, "Zr": 22.8, "Ti": 18.5}}, "ground_state": {"method": "r²SCAN", "program": "our DFT code", "energy_above_hull_meV_per_atom": 16, "magnetic_order": "antiferromagnetic", "kind_of_order_is_decided_in_this_method": false}, "notes_on_the_results": {"notes": ["The remaining notes are on the crystal's structure and ground state.", "The magnetic order is undecided, since the lowest states are too close to rank with confidence. Only some starts reach its moments, and DFT often gives such a metal moments that the real one lacks, so this one's may not be real."]}, "run_times": {"this_property": ["Our DFT code, r²SCAN single point with Bader charges (6 atoms, 800 k-points, spin-polarised): 2.6 min on 4 vCPUs (AMD EPYC)."]}}